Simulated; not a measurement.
{"formula": "Sr3NbO6", "space_group": "P2_1/c", "property": "Raman spectrum", "method": {"name": "harmonic modes at Γ, from force constants by displacements in r²SCAN", "program": "The DFT code, with our own scripts for the modes and their symmetries", "known_error": "In our tests on 8 metals, half of 23 measured Raman lines were met within 2.1%, but three were 13 to 15% off; none of those crystals had an imaginary mode at Γ."}, "notes": ["Only a few kinds of bond are examined in naming a mode's motion, so it may also stretch others.", "The lines' areas aren't calculated.", "Scattering by magnons is left out.", "The k-points can move a metal's low modes far: in our tests a denser mesh raised one by half in one metal, and made a large imaginary one real in another.", "The remaining notes are on the crystal's structure and ground state.", "r²SCAN can give a metal moments that are too large, or that the real one lacks, and can choose the wrong order."], "caution": "Some of these results are doubtful; see the notes after them.", "structure": {"cell": {"a": 5.885, "b": 6.162, "c": 10.211, "beta": 124.61}, "sites": [["Sr", "2a", 0, 0, 0], ["Sr", "4e", 0.2222, 0.0544, 0.7414], ["Nb", "2d", 0.5, 0, 0.5], ["O", "4e", 0.1797, 0.1767, 0.4521], ["O", "4e", 0.258, 0.7353, 0.4289], ["O", "4e", 0.3923, 0.054, 0.2791]], "relaxed_in": "r²SCAN", "starting_structure": "a calculated one from the Alexandria database"}, "values": {"lines_allowed_by_symmetry": 24, "strongest_line_cm-1": null, "strongest_line_percent_of_area": null, "strongest_line_efficiency_1e-9_per_cm_per_sr": null, "total_efficiency_1e-9_per_cm_per_sr": null, "lines": [{"frequency_cm-1": 84, "symmetry": "Ag", "kinetic_energy_and_motion": "Sr 76%, O 24%"}, {"frequency_cm-1": 95, "symmetry": "Bg", "kinetic_energy_and_motion": "Sr 79%, O 21%"}, {"frequency_cm-1": 113, "symmetry": "Ag", "kinetic_energy_and_motion": "Sr 72%, O 28%"}, {"frequency_cm-1": 124, "symmetry": "Bg", "kinetic_energy_and_motion": "Sr 94%"}, {"frequency_cm-1": 129, "symmetry": "Ag", "kinetic_energy_and_motion": "Sr 89%"}, {"frequency_cm-1": 144, "symmetry": "Bg", "kinetic_energy_and_motion": "Sr 83%, O 17%"}, {"frequency_cm-1": 168, "symmetry": "Bg", "kinetic_energy_and_motion": "O 76%, Sr 24%; turns NbO₆ groups"}, {"frequency_cm-1": 188, "symmetry": "Ag", "kinetic_energy_and_motion": "O 59%, Sr 41%; turns NbO₆ groups"}, {"frequency_cm-1": 197, "symmetry": "Bg", "kinetic_energy_and_motion": "O 90%; turns NbO₆ groups"}, {"frequency_cm-1": 205, "symmetry": "Ag", "kinetic_energy_and_motion": "O 84%, Sr 16%; turns NbO₆ groups"}, {"frequency_cm-1": 242, "symmetry": "Bg", "kinetic_energy_and_motion": "O 92%; turns NbO₆ groups"}, {"frequency_cm-1": 256, "symmetry": "Ag", "kinetic_energy_and_motion": "O 95%; turns NbO₆ groups"}, {"frequency_cm-1": 325, "symmetry": "Ag", "kinetic_energy_and_motion": "O 99%; bends NbO₆ groups"}, {"frequency_cm-1": 344, "symmetry": "Bg", "kinetic_energy_and_motion": "O 98%; bends NbO₆ groups"}, {"frequency_cm-1": 387, "symmetry": "Ag", "kinetic_energy_and_motion": "O 100%; bends NbO₆ groups"}, {"frequency_cm-1": 399, "symmetry": "Bg", "kinetic_energy_and_motion": "O 99%; bends NbO₆ groups"}, {"frequency_cm-1": 406, "symmetry": "Ag", "kinetic_energy_and_motion": "O 100%; bends NbO₆ groups"}, {"frequency_cm-1": 430, "symmetry": "Bg", "kinetic_energy_and_motion": "O 100%; bends NbO₆ groups"}, {"frequency_cm-1": 481, "symmetry": "Ag", "kinetic_energy_and_motion": "O 100%; stretches Nb–O antisymmetrically"}, {"frequency_cm-1": 495, "symmetry": "Bg", "kinetic_energy_and_motion": "O 100%; stretches Nb–O antisymmetrically"}, {"frequency_cm-1": 511, "symmetry": "Ag", "kinetic_energy_and_motion": "O 100%; stretches Nb–O antisymmetrically"}, {"frequency_cm-1": 540, "symmetry": "Bg", "kinetic_energy_and_motion": "O 100%; stretches Nb–O antisymmetrically"}, {"frequency_cm-1": 682, "symmetry": "Bg", "kinetic_energy_and_motion": "O 100%; stretches Nb–O symmetrically"}, {"frequency_cm-1": 715, "symmetry": "Ag", "kinetic_energy_and_motion": "O 100%; stretches Nb–O symmetrically"}], "optical_modes_by_where_symmetry_allows_them": {"Raman": "12Ag + 12Bg", "infrared": "17Au + 16Bu"}}, "ground_state": {"method": "r²SCAN", "program": "dft", "energy_above_hull_meV_per_atom": 93, "magnetic_order": "ferromagnetic", "kind_of_order_is_decided_in_this_method": false}, "notes_on_the_results": {"notes": ["In r²SCAN the crystal has no gap, so any laser would be in resonance.", "Unless it comes from the unevenness of this run's forces, an imaginary frequency means that in r²SCAN the crystal would distort along that vibration. Moving the atoms along the vibration at 229i cm⁻¹ would lower the space group to P2_1.", "The forces are far from proportional to the displacements, so these frequencies are rough.", "An imaginary mode, Au at 229i cm⁻¹, isn't Raman-active, and so isn't among the lines.", "Its harmonic spectrum, by frozen waves, has a mode of 209i cm⁻¹ at Γ, so the crystal may distort at 0 K, and all of this is for the undistorted structure. r²SCAN can invent an imaginary mode in a magnetic metal: in our test it gave a stable ferromagnet (hcp Co) a large one, in two programs.", "The remaining notes are on the crystal's structure and ground state.", "The magnetic order is undecided, since the lowest states are too close to rank with confidence.", "The crystal's carriers and moments are those of holes in its anions' p bands. A functional without exact exchange spreads such holes too far, and so can a hybrid on the same symmetric structure. A real crystal would probably trap them, on single anions or in bonds between two, and not be a magnetic metal."]}, "run_times": {"this_property": ["r²SCAN finite-difference Γ-point phonons with their ground state (20 atoms, 294 k-points, spin-polarised): 5.2 h on 16 vCPUs (Intel Xeon)."]}}